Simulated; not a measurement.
{"formula": "Ba5Zn2(BO3)4F2", "space_group": "C2/c", "property": "relaxed structure and formation energy", "method": {"name": "r²SCAN", "program": "dft", "known_error": "On oxides and halides in our tests, it missed measured formation enthalpies by 0.07 eV per atom and volumes by 1% on average. Its competing phases and elements may have used any of our builds. Put on one zero, their energies agreed within 0.13 meV per atom in nine of ten, but about one magnetic run in fifty ended in another state."}, "notes": ["A learned potential took the relaxation's first steps, and DFT finished it. No distortion of lower symmetry was looked for, except any that an order of spins or orbitals brings, so the crystal may be unstable against one.", "The hull is built from a list of measured and predicted phases of these elements, in the same method. Most of those were relaxed by a learned potential and then loosely by DFT, which in a few left the potential's cell as it was.", "A label such as Ba1 counts that element's sites, in the structure's order.", "The formation energy is relative to bcc Ba, hcp Zn, α-rhombohedral B, O₂ molecules and F₂ molecules.", "Our list of phases has no other structure of this formula, so none was compared.", "The gap in r²SCAN is typically 20 to 30% too narrow, by our tests."], "structure": {"cell": {"a": 25.793, "b": 7.285, "c": 8.008, "beta": 105.55}, "sites": [["Ba", "4e", 0, 0.0692, 0.25], ["Ba", "8f", 0.0747, 0.3893, 0.6651], ["Ba", "8f", 0.1675, 0.0935, 0.4035], ["Zn", "8f", 0.1911, 0.3456, 0.0167], ["B", "8f", 0.0767, 0.1929, 0.03], ["B", "8f", 0.225, 0.3477, 0.7239], ["O", "8f", 0.0244, 0.2525, 0.9605], ["O", "8f", 0.0874, 0.0168, 0.0912], ["O", "8f", 0.1171, 0.3184, 0.0282], ["O", "8f", 0.182, 0.2739, 0.7721], ["O", "8f", 0.2179, 0.4093, 0.556], ["O", "8f", 0.2242, 0.1438, 0.1644], ["F", "8f", 0.0776, 0.3123, 0.3512]], "relaxed_in": "r²SCAN", "before_relaxation": {"source": "a calculated one from the Materials Project", "space_group": "C2/c", "cell": {"a": 26.13, "b": 7.367, "c": 8.133, "beta": 105.61}, "sites": [["Ba", "4e", 0, 0.0694, 0.25], ["Ba", "8f", 0.0745, 0.3887, 0.6646], ["Ba", "8f", 0.1675, 0.0941, 0.4007], ["Zn", "8f", 0.1912, 0.3464, 0.0167], ["B", "8f", 0.0766, 0.191, 0.0302], ["B", "8f", 0.2246, 0.3467, 0.7245], ["O", "8f", 0.0248, 0.2526, 0.9588], ["O", "8f", 0.0865, 0.0151, 0.091], ["O", "8f", 0.1175, 0.3154, 0.0318], ["O", "8f", 0.1815, 0.2741, 0.7717], ["O", "8f", 0.2177, 0.4069, 0.5572], ["O", "8f", 0.2251, 0.1439, 0.1645], ["F", "8f", 0.0771, 0.314, 0.3513]]}}, "values": {"formation_energy_eV_per_atom": -2.924, "energy_above_hull_meV_per_atom": 0, "cohesive_energy_eV_per_atom": 5.87, "band_gap_eV": 4.33, "gap_is_direct": false, "least_direct_gap_eV": 4.38, "density_g_per_cm3": 5.0, "volume_Å3_per_atom": 14.5, "magnetic_order": "none", "dimensions_of_bonding": 3, "is_polar": false, "nearest_neighbours_Å": {"B–O": 1.37, "Zn–O": 1.91, "Ba–F": 2.6, "Ba–O": 2.68}, "neighbours": {"Ba1": "2 F at 2.63 Å and 8 O at 2.86 to 3.10 Å", "Ba2": "2 F at 2.60 and 2.63 Å and 7 O at 2.68 to 3.17 Å", "Ba3": "9 O at 2.73 to 3.36 Å, 1 F at 2.75 Å and 1 Zn at 3.34 Å [1 more O at 3.52 Å]", "Zn": "4 O at 1.91 to 1.98 Å [ZnO₄ tetrahedron, angles 99 to 122°]", "B1 and B2": "3 O at 1.37 to 1.39 Å", "O1 and O2": "1 B at 1.37 to 1.38 Å and 5 Ba at 2.68 to 3.17 Å", "O3": "1 B at 1.39 Å, 1 Zn at 1.95 Å (B–O–Zn 145°) and 3 Ba (1 at 2.75, 1 at 2.87 and 1 at 3.36 Å)", "O4": "1 B at 1.38 Å, 1 Zn at 1.98 Å (B–O–Zn 106°) and 3 Ba (1 at 2.80, 1 at 2.94 and 1 at 3.16 Å)", "O5 and O6": "1 B at 1.38 Å, 1 Zn at 1.91 to 1.94 Å (B–O–Zn 114 to 123°) and 2 Ba at 2.73 to 2.89 Å", "F": "4 Ba (1 at 2.60, 2 at 2.63 and 1 at 2.75 Å)"}, "shortest_distances_of_other_pairs_Å": {"Ba–B": 3.11, "Zn–Zn": 3.42}, "lowest_mixture_of_other_formulas": [{"formula": "Ba2Zn(BO3)2", "space_group": "Pca2_1", "share_of_atoms": 0.88, "formation_energy_eV_per_atom": -2.744}, {"formula": "BaF2", "space_group": "Fm-3m", "share_of_atoms": 0.12, "formation_energy_eV_per_atom": -4.183, "structure_is_from": "the Materials Project"}], "energy_above_that_mixture_meV_per_atom": -8}, "notes_on_the_results": {"notes": ["Through its 8 O and 2 F, Ba1 shares faces with 8 Ba, edges with 2 Ba and 4 B, and corners with 8 Ba. Through its 7 O and 2 F, Ba2 shares faces with 5 Ba, edges with 5 Ba, 1 Zn and 2 B, and corners with 3 Ba, 1 Zn and 3 B. Through its 9 O and 1 F, Ba3 shares faces with 4 Ba, edges with 3 Ba, 2 Zn and 3 B, and corners with 3 Ba, 3 Zn and 3 B. Through its 4 O, Zn shares edges with 3 Ba, and corners with 4 Ba and 4 B. Through its 3 O, B1 shares edges with 5 Ba, and corners with 3 Ba and 1 Zn. Through its 3 O, B2 shares edges with 2 Ba, and corners with 3 Ba and 3 Zn.", "The relaxed crystal is itself among the listed phases, one from the Materials Project, and the Materials Project or the COD lists a sample in its space group.", "No moments survive from a start with parallel spins.", "The band gap is indirect, from the zone-boundary point k = (0.5, 0.5, 0) to Γ. The least direct gap lies at Γ. Here k is in the reciprocal axes of the conventional cell."]}, "run_times": {"relaxation_and_ground_state": ["The learned potential PET-MAD, first guess at the structure, which DFT may not use (50 atoms): 17 s on 4 vCPUs (AMD EPYC).", "r²SCAN single point, 2 runs (50 atoms): 14 s (15 k-points, spin-polarised) and 23 s (60 k-points) on 16 vCPUs (AMD EPYC).", "r²SCAN relaxation (50 atoms, 15 k-points, 5 steps): 16 s on 16 vCPUs (AMD EPYC).", "r²SCAN single point with band energies, 2 runs (50 atoms, 15 k-points): 19 s (bands at 12 k-points) and 22 s (bands at 27 k-points) on 16 vCPUs (AMD EPYC).", "Together these used 26 vCPU-minutes."]}}